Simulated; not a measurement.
{"series": "Quadrupole couplings: pairs of H in oxygen vacancies in amorphous Ga₂O₃", "what_changes": "the site", "about": "These values are gathered from the members' own records, and the series may have further members that aren't given here. A pair of members is compared in the methods that have both. The methods disagree on it if two put it in opposite orders, each by more than any stated margin, and it's otherwise too close to tell if one is within that margin. Signs are counted likewise. A percentage is null where the mean size is within the margin. Agreement between methods doesn't show that they're right.", "quantities": [{"quantity": "the size of ⁷¹Ga's C_Q at the nearest metal to an H on metal at charge 0, in MHz", "methods_and_checks": ["Plane-wave PAW DFT in VASP 6.6.1, with the potentials In_d, Ga_d_GW, Zn, O and H, at 450 eV, in a periodic amorphous cell of about 72 metal atoms, made self-consistent at the one k-point (¼, ¼, ¼). Each run begins with a rough one in PBEsol, which in a charged cell gives a BRMIX warning, as it starts from neutral atoms. Every run is a single point at a structure that r²SCAN relaxed in our DFT code, in a cell that a learned potential had quenched. A defect's structure is a minimum from a search about one site. It needn't be the lowest there, nor its charge the stable one. The cell has one defect for about 100 O, and a uniform background cancels any charge. Its O are matched to the perfect film's by the least movement, which also names any vacant site, and a distance from the defect is from the nearest of that site and its H. r²SCAN and LAK are meta-GGAs, and HSE06 is a screened hybrid. A quadrupole coupling, as NMR sees it, is C_Q = eQV_zz/h, where V_zz is the largest principal value in size of the electric field gradient at the nucleus, with the atoms at rest and no spin. η is that tensor's asymmetry, from 0 to 1, and near 1 the sign of C_Q means little. Q is 2.85783 for ²H, −25.58 for ¹⁷O, 772 for ¹¹⁵In, 107 for ⁷¹Ga and 122 for ⁶⁷Zn, in mb (Pyykkö, Mol. Phys. 116, 1328, 2018), the last good to 8%. The cores are frozen, so their polarisation is left out. The atoms described are any H, any hydroxyl's O, the nearest metal to any H on metal and, where electrons are trapped, the nearby metal or pair of metals whose spheres gain most s electrons in r²SCAN. Beside an H, those must also match the metals that hold the electrons in our DFT code. If that leaves no O or no metal, the most changed one is added, which is that within 4 Å whose 1s level the defect moves most, up or down. In, Ga and Zn count as bonded to O within 2.65, 2.35 and 2.5 Å, and to H within 2.45, 2.2 and 2.25, and H to O within 1.3. Against PySCF's r²SCAN with all electrons in 11 small molecules, the gradients at In, Ga and Zn were on average 10 to 12% too small with the usual potentials, and 2 to 4% with semicore ones, which free the next s and p shells. With either they were about 4% too small at O, and 3% too large at H. In four cells of amorphous InGaZnO₄, semicore potentials raised In's by 10%, Ga's by 9% and Zn's by 4%. No value here is corrected for that. In five defects' cells with the usual potentials, a cutoff of 600 eV or four k-points moved an element's in r²SCAN by under 1% on average. No larger cell was tried, and no second code has repeated a film. Against seven measured couplings of Zn, Ga and O in crystalline oxides and hydroxides, r²SCAN's median miss was 20%, which misses our bar of 15%, LAK's 20% and HSE06's 18%. r²SCAN's were 20 to 26% too small at three Ga, 43% at the one Zn, and up to 17% too large at three O. With semicore potentials, which we tried afterwards, its median miss was 18%. We found none at In or H, or in a film."], "members": [{"member": "cell 1, site 108, Ga 28 (4 O and 1 H)", "r²SCAN": 40.3, "LAK": 40.6, "HSE06": 41.2}, {"member": "cell 1, site 108, Ga 55 (4 O and 1 H)", "r²SCAN": 15.8, "LAK": 16.2, "HSE06": 16.3}, {"member": "cell 2, site 148, Ga 19 (4 O and 1 H)", "r²SCAN": 4.6, "LAK": 4.7, "HSE06": 4.6}, {"member": "cell 2, site 148, Ga 39 (3 O and 2 H)", "r²SCAN": 13.6, "LAK": 13.7, "HSE06": 14.1}, {"member": "cell 3, site 104, Ga 22 (4 O and 1 H)", "r²SCAN": 19.2, "LAK": 19.2, "HSE06": 19.5}, {"member": "cell 3, site 104, Ga 24 (3 O and 1 H)", "r²SCAN": 29.8, "LAK": 29.8, "HSE06": 30.3}, {"member": "cell 4, site 93, Ga 41 (3 O and 1 H)", "r²SCAN": 24.9, "LAK": 24.9, "HSE06": 25.9}, {"member": "cell 4, site 93, Ga 57 (4 O and 1 H)", "r²SCAN": 12.1, "LAK": 12.2, "HSE06": 12.6}, {"member": "cell 5, site 136, Ga 15 (3 O and 1 H)", "r²SCAN": 24.6, "LAK": 24.5, "HSE06": 25.2}, {"member": "cell 5, site 136, Ga 36 (3 O and 1 H)", "r²SCAN": 12.4, "LAK": 12.3, "HSE06": 12.7}, {"member": "cell 6, site 126, Ga 45 (4 O and 1 H)", "r²SCAN": 35.1, "LAK": 35.2, "HSE06": 36.0}, {"member": "cell 6, site 126, Ga 49 (3 O and 2 H)", "r²SCAN": 14.5, "LAK": 14.5, "HSE06": 15.0}, {"member": "cell 7, site 179, Ga 0 (4 O and 1 H)", "r²SCAN": 38.5, "LAK": 38.8, "HSE06": 39.4}, {"member": "cell 7, site 179, Ga 48 (3 O and 1 H)", "r²SCAN": 13.8, "LAK": 13.8, "HSE06": 14.1}, {"member": "cell 8, site 156, Ga 50 (3 O and 1 H)", "r²SCAN": 22.4, "LAK": 22.2, "HSE06": 22.7}, {"member": "cell 8, site 156, Ga 56 (3 O and 1 H)", "r²SCAN": 26.8, "LAK": 26.8, "HSE06": 27.4}], "agreement": {"margin": 0.2, "all methods": {"on_each_member's_sign": {"agree": 16, "disagree": 0}, "on_each_pair's_order": {"agree": 118, "disagree": 0, "too_close_to_tell": 2}}, "LAK against r²SCAN": {"on_each_member's_sign": {"agree": 16, "disagree": 0}, "on_each_pair's_order": {"agree": 118, "disagree": 0, "too_close_to_tell": 2}, "mean_difference": 0.0625, "mean_absolute_difference_as_percent_of_the_mean_size": 0.5, "mean_absolute_difference_in_changes_between_members_as_percent_of_their_mean_size": 1.5}, "HSE06 against r²SCAN": {"on_each_member's_sign": {"agree": 16, "disagree": 0}, "on_each_pair's_order": {"agree": 118, "disagree": 0, "too_close_to_tell": 2}, "mean_difference": 0.537, "mean_absolute_difference_as_percent_of_the_mean_size": 2.5, "mean_absolute_difference_in_changes_between_members_as_percent_of_their_mean_size": 2.6}}}, {"quantity": "the size of ⁷¹Ga's C_Q at the nearest metal to an H on metal at charge +2, in MHz", "methods_and_checks": ["Plane-wave PAW DFT in VASP 6.6.1, with the potentials In_d, Ga_d_GW, Zn, O and H, at 450 eV, in a periodic amorphous cell of about 72 metal atoms, made self-consistent at the one k-point (¼, ¼, ¼). Each run begins with a rough one in PBEsol, which in a charged cell gives a BRMIX warning, as it starts from neutral atoms. Every run is a single point at a structure that r²SCAN relaxed in our DFT code, in a cell that a learned potential had quenched. A defect's structure is a minimum from a search about one site. It needn't be the lowest there, nor its charge the stable one. The cell has one defect for about 100 O, and a uniform background cancels any charge. Its O are matched to the perfect film's by the least movement, which also names any vacant site, and a distance from the defect is from the nearest of that site and its H. r²SCAN and LAK are meta-GGAs, and HSE06 is a screened hybrid. A quadrupole coupling, as NMR sees it, is C_Q = eQV_zz/h, where V_zz is the largest principal value in size of the electric field gradient at the nucleus, with the atoms at rest and no spin. η is that tensor's asymmetry, from 0 to 1, and near 1 the sign of C_Q means little. Q is 2.85783 for ²H, −25.58 for ¹⁷O, 772 for ¹¹⁵In, 107 for ⁷¹Ga and 122 for ⁶⁷Zn, in mb (Pyykkö, Mol. Phys. 116, 1328, 2018), the last good to 8%. The cores are frozen, so their polarisation is left out. The atoms described are any H, any hydroxyl's O, the nearest metal to any H on metal and, where electrons are trapped, the nearby metal or pair of metals whose spheres gain most s electrons in r²SCAN. Beside an H, those must also match the metals that hold the electrons in our DFT code. If that leaves no O or no metal, the most changed one is added, which is that within 4 Å whose 1s level the defect moves most, up or down. In, Ga and Zn count as bonded to O within 2.65, 2.35 and 2.5 Å, and to H within 2.45, 2.2 and 2.25, and H to O within 1.3. Against PySCF's r²SCAN with all electrons in 11 small molecules, the gradients at In, Ga and Zn were on average 10 to 12% too small with the usual potentials, and 2 to 4% with semicore ones, which free the next s and p shells. With either they were about 4% too small at O, and 3% too large at H. In four cells of amorphous InGaZnO₄, semicore potentials raised In's by 10%, Ga's by 9% and Zn's by 4%. No value here is corrected for that. In five defects' cells with the usual potentials, a cutoff of 600 eV or four k-points moved an element's in r²SCAN by under 1% on average. No larger cell was tried, and no second code has repeated a film. Against seven measured couplings of Zn, Ga and O in crystalline oxides and hydroxides, r²SCAN's median miss was 20%, which misses our bar of 15%, LAK's 20% and HSE06's 18%. r²SCAN's were 20 to 26% too small at three Ga, 43% at the one Zn, and up to 17% too large at three O. With semicore potentials, which we tried afterwards, its median miss was 18%. We found none at In or H, or in a film."], "members": [{"member": "cell 1, site 108, Ga 55 (4 O and 1 H)", "r²SCAN": 14.5, "LAK": 14.9, "HSE06": 15.0}, {"member": "cell 2, site 148, Ga 19 (4 O and 1 H)", "r²SCAN": 14.3, "LAK": 14.1, "HSE06": 14.6}, {"member": "cell 3, site 104, Ga 22 (4 O and 1 H)", "r²SCAN": 11.5, "LAK": 11.6, "HSE06": 11.7}, {"member": "cell 4, site 93, Ga 41 (3 O and 1 H)", "r²SCAN": 27.8, "LAK": 27.7, "HSE06": 29.0}, {"member": "cell 5, site 136, Ga 36 (3 O and 1 H)", "r²SCAN": 10.8, "LAK": 10.7, "HSE06": 11.1}, {"member": "cell 6, site 126, Ga 49 (3 O and 1 H)", "r²SCAN": 14.4, "LAK": 14.4, "HSE06": 15.2}, {"member": "cell 7, site 179, Ga 48 (4 O and 1 H)", "r²SCAN": 14.8, "LAK": 14.9, "HSE06": 15.8}, {"member": "cell 8, site 156, Ga 56 (3 O and 1 H)", "r²SCAN": 22.5, "LAK": 22.4, "HSE06": 23.0}], "agreement": {"margin": 0.2, "all methods": {"on_each_member's_sign": {"agree": 8, "disagree": 0}, "on_each_pair's_order": {"agree": 24, "disagree": 0, "too_close_to_tell": 4}}, "LAK against r²SCAN": {"on_each_member's_sign": {"agree": 8, "disagree": 0}, "on_each_pair's_order": {"agree": 24, "disagree": 0, "too_close_to_tell": 4}, "mean_difference": 0.0125, "mean_absolute_difference_as_percent_of_the_mean_size": 0.8, "mean_absolute_difference_in_changes_between_members_as_percent_of_their_mean_size": 3.4}, "HSE06 against r²SCAN": {"on_each_member's_sign": {"agree": 8, "disagree": 0}, "on_each_pair's_order": {"agree": 25, "disagree": 0, "too_close_to_tell": 3}, "mean_difference": 0.6, "mean_absolute_difference_as_percent_of_the_mean_size": 3.7, "mean_absolute_difference_in_changes_between_members_as_percent_of_their_mean_size": 6.8}}}, {"quantity": "the size of ²H's C_Q at an H on metal at charge 0, in MHz", "methods_and_checks": ["Plane-wave PAW DFT in VASP 6.6.1, with the potentials In_d, Ga_d_GW, Zn, O and H, at 450 eV, in a periodic amorphous cell of about 72 metal atoms, made self-consistent at the one k-point (¼, ¼, ¼). Each run begins with a rough one in PBEsol, which in a charged cell gives a BRMIX warning, as it starts from neutral atoms. Every run is a single point at a structure that r²SCAN relaxed in our DFT code, in a cell that a learned potential had quenched. A defect's structure is a minimum from a search about one site. It needn't be the lowest there, nor its charge the stable one. The cell has one defect for about 100 O, and a uniform background cancels any charge. Its O are matched to the perfect film's by the least movement, which also names any vacant site, and a distance from the defect is from the nearest of that site and its H. r²SCAN and LAK are meta-GGAs, and HSE06 is a screened hybrid. A quadrupole coupling, as NMR sees it, is C_Q = eQV_zz/h, where V_zz is the largest principal value in size of the electric field gradient at the nucleus, with the atoms at rest and no spin. η is that tensor's asymmetry, from 0 to 1, and near 1 the sign of C_Q means little. Q is 2.85783 for ²H, −25.58 for ¹⁷O, 772 for ¹¹⁵In, 107 for ⁷¹Ga and 122 for ⁶⁷Zn, in mb (Pyykkö, Mol. Phys. 116, 1328, 2018), the last good to 8%. The cores are frozen, so their polarisation is left out. The atoms described are any H, any hydroxyl's O, the nearest metal to any H on metal and, where electrons are trapped, the nearby metal or pair of metals whose spheres gain most s electrons in r²SCAN. Beside an H, those must also match the metals that hold the electrons in our DFT code. If that leaves no O or no metal, the most changed one is added, which is that within 4 Å whose 1s level the defect moves most, up or down. In, Ga and Zn count as bonded to O within 2.65, 2.35 and 2.5 Å, and to H within 2.45, 2.2 and 2.25, and H to O within 1.3. Against PySCF's r²SCAN with all electrons in 11 small molecules, the gradients at In, Ga and Zn were on average 10 to 12% too small with the usual potentials, and 2 to 4% with semicore ones, which free the next s and p shells. With either they were about 4% too small at O, and 3% too large at H. In four cells of amorphous InGaZnO₄, semicore potentials raised In's by 10%, Ga's by 9% and Zn's by 4%. No value here is corrected for that. In five defects' cells with the usual potentials, a cutoff of 600 eV or four k-points moved an element's in r²SCAN by under 1% on average. No larger cell was tried, and no second code has repeated a film. Against seven measured couplings of Zn, Ga and O in crystalline oxides and hydroxides, r²SCAN's median miss was 20%, which misses our bar of 15%, LAK's 20% and HSE06's 18%. r²SCAN's were 20 to 26% too small at three Ga, 43% at the one Zn, and up to 17% too large at three O. With semicore potentials, which we tried afterwards, its median miss was 18%. We found none at In or H, or in a film."], "members": [{"member": "cell 1, site 108, H 179 (Ga2)", "r²SCAN": 0.087, "LAK": 0.09, "HSE06": 0.09}, {"member": "cell 1, site 108, H 180 (Ga)", "r²SCAN": 0.083, "LAK": 0.086, "HSE06": 0.084}, {"member": "cell 2, site 148, H 179 (Ga2)", "r²SCAN": 0.089, "LAK": 0.092, "HSE06": 0.091}, {"member": "cell 2, site 148, H 180 (Ga2)", "r²SCAN": 0.055, "LAK": 0.057, "HSE06": 0.058}, {"member": "cell 3, site 104, H 179 (Ga2)", "r²SCAN": 0.106, "LAK": 0.109, "HSE06": 0.108}, {"member": "cell 3, site 104, H 180 (Ga3)", "r²SCAN": 0.07, "LAK": 0.072, "HSE06": 0.071}, {"member": "cell 4, site 93, H 179 (Ga2)", "r²SCAN": 0.082, "LAK": 0.086, "HSE06": 0.083}, {"member": "cell 4, site 93, H 180 (Ga2)", "r²SCAN": 0.05, "LAK": 0.052, "HSE06": 0.052}, {"member": "cell 5, site 136, H 179 (Ga2)", "r²SCAN": 0.07, "LAK": 0.073, "HSE06": 0.071}, {"member": "cell 5, site 136, H 180 (Ga)", "r²SCAN": 0.074, "LAK": 0.077, "HSE06": 0.075}, {"member": "cell 6, site 126, H 179 (Ga2)", "r²SCAN": 0.099, "LAK": 0.103, "HSE06": 0.102}, {"member": "cell 6, site 126, H 180 (Ga2)", "r²SCAN": 0.078, "LAK": 0.081, "HSE06": 0.081}, {"member": "cell 7, site 179, H 179 (Ga2)", "r²SCAN": 0.078, "LAK": 0.081, "HSE06": 0.081}, {"member": "cell 7, site 179, H 180 (Ga)", "r²SCAN": 0.072, "LAK": 0.075, "HSE06": 0.073}, {"member": "cell 8, site 156, H 179 (Ga)", "r²SCAN": 0.069, "LAK": 0.072, "HSE06": 0.071}, {"member": "cell 8, site 156, H 180 (Ga)", "r²SCAN": 0.093, "LAK": 0.097, "HSE06": 0.093}], "agreement": {"margin": 0.002, "all methods": {"on_each_member's_sign": {"agree": 16, "disagree": 0}, "on_each_pair's_order": {"agree": 107, "disagree": 0, "too_close_to_tell": 13}}, "LAK against r²SCAN": {"on_each_member's_sign": {"agree": 16, "disagree": 0}, "on_each_pair's_order": {"agree": 111, "disagree": 0, "too_close_to_tell": 9}, "mean_difference": 0.003, "mean_absolute_difference_as_percent_of_the_mean_size": 3.8, "mean_absolute_difference_in_changes_between_members_as_percent_of_their_mean_size": 3.8}, "HSE06 against r²SCAN": {"on_each_member's_sign": {"agree": 16, "disagree": 0}, "on_each_pair's_order": {"agree": 107, "disagree": 0, "too_close_to_tell": 13}, "mean_difference": 0.00181, "mean_absolute_difference_as_percent_of_the_mean_size": 2.3, "mean_absolute_difference_in_changes_between_members_as_percent_of_their_mean_size": 6.5}}}, {"quantity": "the size of ²H's C_Q at an H on metal at charge +2, in MHz", "methods_and_checks": ["Plane-wave PAW DFT in VASP 6.6.1, with the potentials In_d, Ga_d_GW, Zn, O and H, at 450 eV, in a periodic amorphous cell of about 72 metal atoms, made self-consistent at the one k-point (¼, ¼, ¼). Each run begins with a rough one in PBEsol, which in a charged cell gives a BRMIX warning, as it starts from neutral atoms. Every run is a single point at a structure that r²SCAN relaxed in our DFT code, in a cell that a learned potential had quenched. A defect's structure is a minimum from a search about one site. It needn't be the lowest there, nor its charge the stable one. The cell has one defect for about 100 O, and a uniform background cancels any charge. Its O are matched to the perfect film's by the least movement, which also names any vacant site, and a distance from the defect is from the nearest of that site and its H. r²SCAN and LAK are meta-GGAs, and HSE06 is a screened hybrid. A quadrupole coupling, as NMR sees it, is C_Q = eQV_zz/h, where V_zz is the largest principal value in size of the electric field gradient at the nucleus, with the atoms at rest and no spin. η is that tensor's asymmetry, from 0 to 1, and near 1 the sign of C_Q means little. Q is 2.85783 for ²H, −25.58 for ¹⁷O, 772 for ¹¹⁵In, 107 for ⁷¹Ga and 122 for ⁶⁷Zn, in mb (Pyykkö, Mol. Phys. 116, 1328, 2018), the last good to 8%. The cores are frozen, so their polarisation is left out. The atoms described are any H, any hydroxyl's O, the nearest metal to any H on metal and, where electrons are trapped, the nearby metal or pair of metals whose spheres gain most s electrons in r²SCAN. Beside an H, those must also match the metals that hold the electrons in our DFT code. If that leaves no O or no metal, the most changed one is added, which is that within 4 Å whose 1s level the defect moves most, up or down. In, Ga and Zn count as bonded to O within 2.65, 2.35 and 2.5 Å, and to H within 2.45, 2.2 and 2.25, and H to O within 1.3. Against PySCF's r²SCAN with all electrons in 11 small molecules, the gradients at In, Ga and Zn were on average 10 to 12% too small with the usual potentials, and 2 to 4% with semicore ones, which free the next s and p shells. With either they were about 4% too small at O, and 3% too large at H. In four cells of amorphous InGaZnO₄, semicore potentials raised In's by 10%, Ga's by 9% and Zn's by 4%. No value here is corrected for that. In five defects' cells with the usual potentials, a cutoff of 600 eV or four k-points moved an element's in r²SCAN by under 1% on average. No larger cell was tried, and no second code has repeated a film. Against seven measured couplings of Zn, Ga and O in crystalline oxides and hydroxides, r²SCAN's median miss was 20%, which misses our bar of 15%, LAK's 20% and HSE06's 18%. r²SCAN's were 20 to 26% too small at three Ga, 43% at the one Zn, and up to 17% too large at three O. With semicore potentials, which we tried afterwards, its median miss was 18%. We found none at In or H, or in a film."], "members": [{"member": "cell 1, site 108, H 179 (Ga2)", "r²SCAN": 0.086, "LAK": 0.089, "HSE06": 0.089}, {"member": "cell 2, site 148, H 179 (Ga2)", "r²SCAN": 0.06, "LAK": 0.062, "HSE06": 0.063}, {"member": "cell 3, site 104, H 179 (Ga2)", "r²SCAN": 0.058, "LAK": 0.06, "HSE06": 0.059}, {"member": "cell 4, site 93, H 179 (Ga2)", "r²SCAN": 0.083, "LAK": 0.086, "HSE06": 0.084}, {"member": "cell 5, site 136, H 179 (Ga2)", "r²SCAN": 0.067, "LAK": 0.07, "HSE06": 0.069}, {"member": "cell 6, site 126, H 179 (Ga2)", "r²SCAN": 0.098, "LAK": 0.101, "HSE06": 0.1}, {"member": "cell 7, site 179, H 179 (Ga2)", "r²SCAN": 0.063, "LAK": 0.066, "HSE06": 0.067}, {"member": "cell 8, site 156, H 179 (Ga)", "r²SCAN": 0.065, "LAK": 0.067, "HSE06": 0.066}], "agreement": {"margin": 0.002, "all methods": {"on_each_member's_sign": {"agree": 8, "disagree": 0}, "on_each_pair's_order": {"agree": 24, "disagree": 0, "too_close_to_tell": 4}}, "LAK against r²SCAN": {"on_each_member's_sign": {"agree": 8, "disagree": 0}, "on_each_pair's_order": {"agree": 25, "disagree": 0, "too_close_to_tell": 3}, "mean_difference": 0.00262, "mean_absolute_difference_as_percent_of_the_mean_size": 3.6, "mean_absolute_difference_in_changes_between_members_as_percent_of_their_mean_size": 3.2}, "HSE06 against r²SCAN": {"on_each_member's_sign": {"agree": 8, "disagree": 0}, "on_each_pair's_order": {"agree": 24, "disagree": 0, "too_close_to_tell": 4}, "mean_difference": 0.00213, "mean_absolute_difference_as_percent_of_the_mean_size": 2.9, "mean_absolute_difference_in_changes_between_members_as_percent_of_their_mean_size": 7.8}}}, {"quantity": "the size of ²H's C_Q at a hydroxyl's H at charge +2, in MHz", "methods_and_checks": ["Plane-wave PAW DFT in VASP 6.6.1, with the potentials In_d, Ga_d_GW, Zn, O and H, at 450 eV, in a periodic amorphous cell of about 72 metal atoms, made self-consistent at the one k-point (¼, ¼, ¼). Each run begins with a rough one in PBEsol, which in a charged cell gives a BRMIX warning, as it starts from neutral atoms. Every run is a single point at a structure that r²SCAN relaxed in our DFT code, in a cell that a learned potential had quenched. A defect's structure is a minimum from a search about one site. It needn't be the lowest there, nor its charge the stable one. The cell has one defect for about 100 O, and a uniform background cancels any charge. Its O are matched to the perfect film's by the least movement, which also names any vacant site, and a distance from the defect is from the nearest of that site and its H. r²SCAN and LAK are meta-GGAs, and HSE06 is a screened hybrid. A quadrupole coupling, as NMR sees it, is C_Q = eQV_zz/h, where V_zz is the largest principal value in size of the electric field gradient at the nucleus, with the atoms at rest and no spin. η is that tensor's asymmetry, from 0 to 1, and near 1 the sign of C_Q means little. Q is 2.85783 for ²H, −25.58 for ¹⁷O, 772 for ¹¹⁵In, 107 for ⁷¹Ga and 122 for ⁶⁷Zn, in mb (Pyykkö, Mol. Phys. 116, 1328, 2018), the last good to 8%. The cores are frozen, so their polarisation is left out. The atoms described are any H, any hydroxyl's O, the nearest metal to any H on metal and, where electrons are trapped, the nearby metal or pair of metals whose spheres gain most s electrons in r²SCAN. Beside an H, those must also match the metals that hold the electrons in our DFT code. If that leaves no O or no metal, the most changed one is added, which is that within 4 Å whose 1s level the defect moves most, up or down. In, Ga and Zn count as bonded to O within 2.65, 2.35 and 2.5 Å, and to H within 2.45, 2.2 and 2.25, and H to O within 1.3. Against PySCF's r²SCAN with all electrons in 11 small molecules, the gradients at In, Ga and Zn were on average 10 to 12% too small with the usual potentials, and 2 to 4% with semicore ones, which free the next s and p shells. With either they were about 4% too small at O, and 3% too large at H. In four cells of amorphous InGaZnO₄, semicore potentials raised In's by 10%, Ga's by 9% and Zn's by 4%. No value here is corrected for that. In five defects' cells with the usual potentials, a cutoff of 600 eV or four k-points moved an element's in r²SCAN by under 1% on average. No larger cell was tried, and no second code has repeated a film. Against seven measured couplings of Zn, Ga and O in crystalline oxides and hydroxides, r²SCAN's median miss was 20%, which misses our bar of 15%, LAK's 20% and HSE06's 18%. r²SCAN's were 20 to 26% too small at three Ga, 43% at the one Zn, and up to 17% too large at three O. With semicore potentials, which we tried afterwards, its median miss was 18%. We found none at In or H, or in a film."], "members": [{"member": "cell 1, site 108, H 180 (Ga2)", "r²SCAN": 0.229, "LAK": 0.228, "HSE06": 0.23}, {"member": "cell 2, site 148, H 180 (Ga2)", "r²SCAN": 0.248, "LAK": 0.247, "HSE06": 0.249}, {"member": "cell 3, site 104, H 180 (Ga2)", "r²SCAN": 0.196, "LAK": 0.194, "HSE06": 0.196}, {"member": "cell 4, site 93, H 180 (Ga2)", "r²SCAN": 0.157, "LAK": 0.153, "HSE06": 0.157}, {"member": "cell 5, site 136, H 180 (Ga2)", "r²SCAN": 0.173, "LAK": 0.17, "HSE06": 0.173}, {"member": "cell 6, site 126, H 180 (Ga2)", "r²SCAN": 0.263, "LAK": 0.263, "HSE06": 0.263}, {"member": "cell 7, site 179, H 180 (Ga2)", "r²SCAN": 0.127, "LAK": 0.122, "HSE06": 0.126}, {"member": "cell 8, site 156, H 180 (Ga2)", "r²SCAN": 0.247, "LAK": 0.246, "HSE06": 0.249}], "agreement": {"margin": 0.002, "all methods": {"on_each_member's_sign": {"agree": 8, "disagree": 0}, "on_each_pair's_order": {"agree": 27, "disagree": 0, "too_close_to_tell": 1}}, "LAK against r²SCAN": {"on_each_member's_sign": {"agree": 8, "disagree": 0}, "on_each_pair's_order": {"agree": 27, "disagree": 0, "too_close_to_tell": 1}, "mean_difference": -0.00212, "mean_absolute_difference_as_percent_of_the_mean_size": 1.0, "mean_absolute_difference_in_changes_between_members_as_percent_of_their_mean_size": 3.4}, "HSE06 against r²SCAN": {"on_each_member's_sign": {"agree": 8, "disagree": 0}, "on_each_pair's_order": {"agree": 27, "disagree": 0, "too_close_to_tell": 1}, "mean_difference": 0.000375, "mean_absolute_difference_as_percent_of_the_mean_size": 0.3, "mean_absolute_difference_in_changes_between_members_as_percent_of_their_mean_size": 1.7}}}, {"quantity": "the size of ¹⁷O's C_Q at a hydroxyl's O at charge +2, in MHz", "methods_and_checks": ["Plane-wave PAW DFT in VASP 6.6.1, with the potentials In_d, Ga_d_GW, Zn, O and H, at 450 eV, in a periodic amorphous cell of about 72 metal atoms, made self-consistent at the one k-point (¼, ¼, ¼). Each run begins with a rough one in PBEsol, which in a charged cell gives a BRMIX warning, as it starts from neutral atoms. Every run is a single point at a structure that r²SCAN relaxed in our DFT code, in a cell that a learned potential had quenched. A defect's structure is a minimum from a search about one site. It needn't be the lowest there, nor its charge the stable one. The cell has one defect for about 100 O, and a uniform background cancels any charge. Its O are matched to the perfect film's by the least movement, which also names any vacant site, and a distance from the defect is from the nearest of that site and its H. r²SCAN and LAK are meta-GGAs, and HSE06 is a screened hybrid. A quadrupole coupling, as NMR sees it, is C_Q = eQV_zz/h, where V_zz is the largest principal value in size of the electric field gradient at the nucleus, with the atoms at rest and no spin. η is that tensor's asymmetry, from 0 to 1, and near 1 the sign of C_Q means little. Q is 2.85783 for ²H, −25.58 for ¹⁷O, 772 for ¹¹⁵In, 107 for ⁷¹Ga and 122 for ⁶⁷Zn, in mb (Pyykkö, Mol. Phys. 116, 1328, 2018), the last good to 8%. The cores are frozen, so their polarisation is left out. The atoms described are any H, any hydroxyl's O, the nearest metal to any H on metal and, where electrons are trapped, the nearby metal or pair of metals whose spheres gain most s electrons in r²SCAN. Beside an H, those must also match the metals that hold the electrons in our DFT code. If that leaves no O or no metal, the most changed one is added, which is that within 4 Å whose 1s level the defect moves most, up or down. In, Ga and Zn count as bonded to O within 2.65, 2.35 and 2.5 Å, and to H within 2.45, 2.2 and 2.25, and H to O within 1.3. Against PySCF's r²SCAN with all electrons in 11 small molecules, the gradients at In, Ga and Zn were on average 10 to 12% too small with the usual potentials, and 2 to 4% with semicore ones, which free the next s and p shells. With either they were about 4% too small at O, and 3% too large at H. In four cells of amorphous InGaZnO₄, semicore potentials raised In's by 10%, Ga's by 9% and Zn's by 4%. No value here is corrected for that. In five defects' cells with the usual potentials, a cutoff of 600 eV or four k-points moved an element's in r²SCAN by under 1% on average. No larger cell was tried, and no second code has repeated a film. Against seven measured couplings of Zn, Ga and O in crystalline oxides and hydroxides, r²SCAN's median miss was 20%, which misses our bar of 15%, LAK's 20% and HSE06's 18%. r²SCAN's were 20 to 26% too small at three Ga, 43% at the one Zn, and up to 17% too large at three O. With semicore potentials, which we tried afterwards, its median miss was 18%. We found none at In or H, or in a film."], "members": [{"member": "cell 1, site 108, O 91 (Ga2)", "r²SCAN": 7.91, "LAK": 7.72, "HSE06": 8.02}, {"member": "cell 2, site 148, O 131 (Ga2)", "r²SCAN": 5.5, "LAK": 5.49, "HSE06": 5.69}, {"member": "cell 3, site 104, O 120 (Ga2)", "r²SCAN": 4.71, "LAK": 4.58, "HSE06": 4.85}, {"member": "cell 4, site 93, O 131 (Ga2)", "r²SCAN": 5.42, "LAK": 5.36, "HSE06": 5.53}, {"member": "cell 5, site 136, O 177 (Ga2)", "r²SCAN": 5.36, "LAK": 5.24, "HSE06": 5.44}, {"member": "cell 6, site 126, O 163 (Ga2)", "r²SCAN": 7.81, "LAK": 7.69, "HSE06": 7.9}, {"member": "cell 7, site 179, O 90 (Ga2)", "r²SCAN": 5.34, "LAK": 5.31, "HSE06": 5.42}, {"member": "cell 8, site 156, O 84 (Ga2)", "r²SCAN": 6.57, "LAK": 6.39, "HSE06": 6.72}], "agreement": {"margin": 0.02, "all methods": {"on_each_member's_sign": {"agree": 8, "disagree": 0}, "on_each_pair's_order": {"agree": 27, "disagree": 0, "too_close_to_tell": 1}}, "LAK against r²SCAN": {"on_each_member's_sign": {"agree": 8, "disagree": 0}, "on_each_pair's_order": {"agree": 27, "disagree": 0, "too_close_to_tell": 1}, "mean_difference": -0.105, "mean_absolute_difference_as_percent_of_the_mean_size": 1.7, "mean_absolute_difference_in_changes_between_members_as_percent_of_their_mean_size": 5.8}, "HSE06 against r²SCAN": {"on_each_member's_sign": {"agree": 8, "disagree": 0}, "on_each_pair's_order": {"agree": 27, "disagree": 0, "too_close_to_tell": 1}, "mean_difference": 0.119, "mean_absolute_difference_as_percent_of_the_mean_size": 2.0, "mean_absolute_difference_in_changes_between_members_as_percent_of_their_mean_size": 3.3}}}, {"quantity": "the size of ¹⁷O's C_Q at the most changed O within 4 Å at charge 0, in MHz", "methods_and_checks": ["Plane-wave PAW DFT in VASP 6.6.1, with the potentials In_d, Ga_d_GW, Zn, O and H, at 450 eV, in a periodic amorphous cell of about 72 metal atoms, made self-consistent at the one k-point (¼, ¼, ¼). Each run begins with a rough one in PBEsol, which in a charged cell gives a BRMIX warning, as it starts from neutral atoms. Every run is a single point at a structure that r²SCAN relaxed in our DFT code, in a cell that a learned potential had quenched. A defect's structure is a minimum from a search about one site. It needn't be the lowest there, nor its charge the stable one. The cell has one defect for about 100 O, and a uniform background cancels any charge. Its O are matched to the perfect film's by the least movement, which also names any vacant site, and a distance from the defect is from the nearest of that site and its H. r²SCAN and LAK are meta-GGAs, and HSE06 is a screened hybrid. A quadrupole coupling, as NMR sees it, is C_Q = eQV_zz/h, where V_zz is the largest principal value in size of the electric field gradient at the nucleus, with the atoms at rest and no spin. η is that tensor's asymmetry, from 0 to 1, and near 1 the sign of C_Q means little. Q is 2.85783 for ²H, −25.58 for ¹⁷O, 772 for ¹¹⁵In, 107 for ⁷¹Ga and 122 for ⁶⁷Zn, in mb (Pyykkö, Mol. Phys. 116, 1328, 2018), the last good to 8%. The cores are frozen, so their polarisation is left out. The atoms described are any H, any hydroxyl's O, the nearest metal to any H on metal and, where electrons are trapped, the nearby metal or pair of metals whose spheres gain most s electrons in r²SCAN. Beside an H, those must also match the metals that hold the electrons in our DFT code. If that leaves no O or no metal, the most changed one is added, which is that within 4 Å whose 1s level the defect moves most, up or down. In, Ga and Zn count as bonded to O within 2.65, 2.35 and 2.5 Å, and to H within 2.45, 2.2 and 2.25, and H to O within 1.3. Against PySCF's r²SCAN with all electrons in 11 small molecules, the gradients at In, Ga and Zn were on average 10 to 12% too small with the usual potentials, and 2 to 4% with semicore ones, which free the next s and p shells. With either they were about 4% too small at O, and 3% too large at H. In four cells of amorphous InGaZnO₄, semicore potentials raised In's by 10%, Ga's by 9% and Zn's by 4%. No value here is corrected for that. In five defects' cells with the usual potentials, a cutoff of 600 eV or four k-points moved an element's in r²SCAN by under 1% on average. No larger cell was tried, and no second code has repeated a film. Against seven measured couplings of Zn, Ga and O in crystalline oxides and hydroxides, r²SCAN's median miss was 20%, which misses our bar of 15%, LAK's 20% and HSE06's 18%. r²SCAN's were 20 to 26% too small at three Ga, 43% at the one Zn, and up to 17% too large at three O. With semicore potentials, which we tried afterwards, its median miss was 18%. We found none at In or H, or in a film."], "members": [{"member": "cell 1, site 108, O 91 (Ga3)", "r²SCAN": 5.49, "LAK": 5.08, "HSE06": 5.71}, {"member": "cell 2, site 148, O 97 (Ga3)", "r²SCAN": 6.49, "LAK": 6.13, "HSE06": 6.67}, {"member": "cell 3, site 104, O 88 (Ga3)", "r²SCAN": 5.9, "LAK": 5.52, "HSE06": 6.12}, {"member": "cell 4, site 93, O 113 (Ga3)", "r²SCAN": 5.13, "LAK": 4.88, "HSE06": 5.26}, {"member": "cell 5, site 136, O 74 (Ga2)", "r²SCAN": 5.47, "LAK": 5.16, "HSE06": 5.65}, {"member": "cell 6, site 126, O 118 (Ga3)", "r²SCAN": 4.47, "LAK": 4.15, "HSE06": 4.7}, {"member": "cell 7, site 179, O 99 (Ga3)", "r²SCAN": 5.81, "LAK": 5.47, "HSE06": 5.97}, {"member": "cell 8, site 156, O 91 (Ga2)", "r²SCAN": 6.61, "LAK": 6.25, "HSE06": 6.78}], "agreement": {"margin": 0.02, "all methods": {"on_each_member's_sign": {"agree": 8, "disagree": 0}, "on_each_pair's_order": {"agree": 27, "disagree": 1}}, "LAK against r²SCAN": {"on_each_member's_sign": {"agree": 8, "disagree": 0}, "on_each_pair's_order": {"agree": 27, "disagree": 0, "too_close_to_tell": 1}, "mean_difference": -0.341, "mean_absolute_difference_as_percent_of_the_mean_size": 6.0, "mean_absolute_difference_in_changes_between_members_as_percent_of_their_mean_size": 6.9}, "HSE06 against r²SCAN": {"on_each_member's_sign": {"agree": 8, "disagree": 0}, "on_each_pair's_order": {"agree": 27, "disagree": 0, "too_close_to_tell": 1}, "mean_difference": 0.186, "mean_absolute_difference_as_percent_of_the_mean_size": 3.3, "mean_absolute_difference_in_changes_between_members_as_percent_of_their_mean_size": 4.9}}}]}